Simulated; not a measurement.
{"formula": "Ca2Zn3Sn6", "space_group": "Cmcm", "property": "Mössbauer parameters", "of": {"nucleus": "119Sn"}, "method": {"name": "r²SCAN", "program": "dft", "known_error": "In our tests its isomer shifts missed 27 measured ones by 0.12 mm/s on average, and its splittings were typically a quarter off, and too large for tin(II)."}, "notes": ["The parameters are for atoms at rest. Velocities are for the γ ray of 23.87 keV. The splitting has the sign of eQVzz, for the excited level's tabulated quadrupole moment Q of −132 mb (Stone, IAEA, INDC(NDS)-0833, 2021). A site's number counts its element's sites in the structure's order.", "The isomer shift is against CaSnO₃ or SnO₂, from the density at the nucleus by a straight line that is fitted to the measured shifts of 27 sites. How well it ranks similar crystals hasn't been tested.", "Spin–orbit coupling is left out, which can move the gradients at and beside Sn. In our tests it moved some heavy elements' by next to nothing, and Bi's in Bi₂Se₃ by over half.", "Where the asymmetry is near 1, the signs and Vzz's axis say little.", "The remaining notes are on the crystal's structure and ground state.", "r²SCAN puts grey tin, the reference for Sn, about 0.1 eV per atom too far below white tin, the metal (against the real difference in Mehl et al., arXiv:2010.07168). So a metal's formation energy can be about 0.1 eV too high for each Sn atom, as our fit to measured intermetallics also finds, with a wide scatter. That changes its energy above the hull only where elemental Sn is a competing phase."], "values": {"sites": {"Sn1": {"isomer_shift_mm_per_s": 2.14, "quadrupole_splitting_mm_per_s": 0.49, "Vzz_1e21_V_per_m2": -5.33, "asymmetry": 0.85, "Vzz_axis": "along a"}, "Sn2": {"isomer_shift_mm_per_s": 1.83, "quadrupole_splitting_mm_per_s": -0.13, "Vzz_1e21_V_per_m2": 1.43, "asymmetry": 0.63, "Vzz_axis": "along a"}, "Sn3": {"isomer_shift_mm_per_s": 2.22, "quadrupole_splitting_mm_per_s": 0.53, "Vzz_1e21_V_per_m2": -6.4, "asymmetry": 0.07, "Vzz_axis": "at 45° to its shortest bond (to Zn)"}}, "mean_isomer_shift_mm_per_s": 2.14}, "structure": {"cell": {"a": 6.361, "b": 26.757, "c": 6.358}, "sites": [["Ca", "4c", 0, 0.0955, 0.25], ["Ca", "4c", 0, 0.4028, 0.25], ["Zn", "4c", 0, 0.8511, 0.25], ["Zn", "8e", 0.2817, 0, 0], ["Sn", "4c", 0, 0.5683, 0.25], ["Sn", "4c", 0, 0.9488, 0.25], ["Sn", "16h", 0.2294, 0.3037, 0.5209]], "relaxed_in": "r²SCAN", "starting_structure": "a calculated one from the Materials Project"}, "ground_state": {"method": "r²SCAN", "program": "dft", "energy_above_hull_meV_per_atom": 35, "magnetic_order": "none"}, "notes_on_the_results": {"notes": ["At Sn1, a coarser mesh of k-points changes the quadrupole splitting by 0.03 mm/s.", "At Sn2, a coarser mesh of k-points changes the quadrupole splitting by 0.03 mm/s.", "By Löwdin's projections, Sn1's valence shell holds 1.61 s and 3.51 p electrons, of which the p orbital along the axis of Vzz holds 1.21 electrons, and the two across it 1.15 each on average; Sn2's valence shell holds 1.60 s and 3.79 p electrons, of which the p orbital along the axis of Vzz holds 1.26 electrons, and the two across it 1.27 each on average; Sn3's valence shell holds 1.50 s and 2.74 p electrons, of which the p orbital along the axis of Vzz holds 1.00 electrons, and the two across it 0.87 each on average. These counts move charge from anions to cations, so they compare only between sites with like neighbours, and to about 0.03 electron. In our tests an imbalance of under 0.2 electron followed the gradient poorly. In a few test crystals an s electron was worth about +3.6 mm/s of shift, and a p electron −0.4."]}, "run_times": {"this_property": ["r²SCAN single point with electric field gradients, 2 runs (22 atoms): 22 s (160 k-points) and 36 s (360 k-points) on 16 vCPUs (AMD EPYC).", "r²SCAN single point (22 atoms, 160 k-points): 31 s on 16 vCPUs (AMD EPYC).", "Together these used 24 vCPU-minutes."]}}